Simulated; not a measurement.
{"formula": "Y3Ag3ZrSe8", "space_group": "R-3m", "property": "Bader charges", "method": {"name": "r²SCAN+rVV10, with Bader's analysis of the density", "program": "our DFT code", "known_error": "In our tests on over 100 crystals, our DFT code's and VASP's mean charges of an element differed by 0.01 e in the median, and by about 0.3 e at most, in perchlorates, where our DFT code's match a calculation with all the electrons."}, "notes": ["A Bader charge is not an oxidation state: in a salt it's usually smaller, and in an alloy it also counts how the atoms share the space.", "Our own script averages the atoms' charges, and gives any maximum of the density on a bond between two like atoms of a non-metal or metalloid to those atoms.", "The remaining notes are on the crystal's structure and ground state.", "r²SCAN+rVV10 puts Cu's and Ag's filled d levels too high, so such a compound's gap is typically 0.6 to 1.1 eV too narrow, and can close."], "values": {"mean_charges_e": {"Ag": 0.44, "Y": 1.95, "Zr": 2.1, "Se": -1.16}, "mean_basin_volumes_Å3": {"Ag": 19.4, "Y": 15.1, "Zr": 13.6, "Se": 31.9}}, "structure": {"cell": {"a": 8.147, "c": 19.475}, "sites": [["Ag", "9d", 0.5, 0, 0.5], ["Y", "9e", 0.5, 0, 0], ["Zr", "3a", 0, 0, 0], ["Se", "6c", 0, 0, 0.2505], ["Se", "18h", 0.1597, 0.8403, 0.0792]], "relaxed_in": "r²SCAN+rVV10", "starting_structure": "a calculated one from the Alexandria database"}, "ground_state": {"method": "r²SCAN+rVV10", "program": "our DFT code", "energy_above_hull_meV_per_atom": 49, "magnetic_order": "none"}, "run_times": {"this_property": ["Our DFT code, r²SCAN+rVV10 single point with Bader charges (15 atoms, 5×5×5 k-mesh): 44 s on 4 vCPUs (AMD EPYC)."]}}